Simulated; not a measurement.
{"formula": "CeAg2Sc2S6", "space_group": "C2/m", "property": "refractive index and optical absorption", "method": {"name": "r²SCAN by independent particles, moved to HSE06's gap, without excitons, local fields, phonons or spin–orbit coupling", "program": "dft", "known_error": "In our tests on 54 crystals with direct gaps over 1.2 eV, it missed the refractive index measured below the gap by 3% on average, while Abbe numbers were about a quarter too high, and absorption near the edge was often only half the measured."}, "notes": ["The onsets share the error of HSE06's gap. In our three tests on gaps that end in an empty f level, HSE06 without spin–orbit coupling lay 0 to 1.1 eV above the measured optical gap.", "Coordinates of k are in the reciprocal axes of the conventional cell.", "The remaining notes are on the crystal's structure and ground state.", "r²SCAN leaves the 4f electron of trivalent Ce at the Fermi level, which can make an insulator a metal. A partly filled 4f shell has several states in r²SCAN, and a calculation can end in one that is up to 0.1 eV per atom above the lowest.", "r²SCAN puts Cu's and Ag's filled d levels too high, so such a compound's gap is typically 0.6 to 1.1 eV too narrow, and can close."], "caution": "Some of these results are doubtful; see the notes after them.", "values": {"refractive_index_at_long_wavelengths": 2.65, "electronic_permittivity": 7.05, "refractive_index_at_589_nm": 3.12, "refractive_index_at_589_nm_by_polarisation": {"nearly perpendicular to the ab plane": 2.94, "at 7° from a": 3.19, "along b": 3.23}, "birefringence_at_long_wavelengths": 0.141, "birefringence_at_589_nm": 0.292, "abbe_number": null, "onset_of_direct_absorption_at_1_per_μm_eV": 2.07, "onset_above_band_gap_eV": 0.25, "onset_of_direct_absorption_at_10_per_μm_eV": 2.47, "direct_absorption_at_589_nm_per_μm": 1.7, "efficiency_of_an_ideal_solar_cell_0.5_μm_thick_by_direct_absorption_percent": 19.6}, "structure": {"cell": {"a": 6.638, "b": 11.645, "c": 6.428, "beta": 101.24}, "sites": [["Ag", "4g", 0, 0.13, 0], ["Ce", "2c", 0, 0, 0.5], ["Sc", "4h", 0, 0.3345, 0.5], ["S", "4i", 0.3037, 0, 0.2735], ["S", "8j", 0.2137, 0.1759, 0.7241]], "relaxed_in": "r²SCAN", "starting_structure": "a calculated one from the Alexandria database"}, "ground_state": {"method": "r²SCAN", "program": "dft", "energy_above_hull_meV_per_atom": 42, "magnetic_order": "none"}, "notes_on_the_results": {"notes": ["Every transition is moved up by 1.04 eV, which makes the least direct gap 1.92 eV, as in HSE06. The band gap in HSE06 is 1.82 eV, and without phonons nothing is absorbed between the two.", "The transition across r²SCAN's least direct gap, at a point near k = (0.5, 0, −0.12), is weak: its Kane energy 2|p|²/m is 0.01 eV, as a mean over polarisations. The first transition at that point whose mean Kane energy is 1 eV or more lies 2.44 eV higher.", "Some polarisation reaches 1 per μm at 1.97 eV, and at 2.16 eV all of them do, a spread of 0.19 eV. The first polarisation lies at 28° from c and the last at 30° from c, 57° apart.", "Up to 9 eV, the mean ε₂, smoothed by 0.1 eV, has peaks of 8.0 at 4.4 eV and 8.1 at 6.2 eV.", "Light of 589 nm lies above the direct gap, so the index there is the real part of a complex one, which we haven't tested and which can change fast with the wavelength. The mean index rises by 0.1789 from 656 to 486 nm, for an Abbe number of 11.9, which doesn't count, since the crystal absorbs at or near those wavelengths.", "Sunlight (AM1.5G) offers 19.1 mA/cm² above the band gap of 1.82 eV, of which a film 500 nm thick on a mirror, with no reflection at its front, absorbs 14.0 by direct transitions. With only the radiative loss of a perfect absorber with that gap, a film's efficiency would be 19.6%. That is as uncertain as the absorption near the edge.", "The shift exceeds the gap that it corrects, so the strength of the absorption near the edge is uncertain. r²SCAN misplaces the f levels of Ce, so the transitions from or to them are unreliable.", "Spin–orbit coupling, which is left out, narrows the band gap by 0.06 eV, and may move the onsets by as much.", "The remaining notes are on the crystal's structure and ground state.", "Its Ce comes out tetravalent, with no moment, which is doubtful in a compound without N, O, F or Cl: in our tests Ce was trivalent in all 30 such compounds that had a gap and a measured structure, though most of their formulas ask for that. So the real crystal, if it exists, may have moments on Ce, and then a narrower gap or none, whatever the method's usual error."]}, "run_times": {"this_property": ["HSE06 single point with band energies (11 atoms, 64 k-points, bands at 4 k-points): 4.0 min on 16 vCPUs (Intel Xeon).", "r²SCAN single point with independent-particle optics (11 atoms, 135 k-points, 123 bands, k·p interpolation between the k-points): 2.2 min on 4 vCPUs (Intel Xeon).", "r²SCAN single point with independent-particle optics (11 atoms, 135 k-points, 1 k-point for the optics, 39 empty bands): 64 s on 4 vCPUs (Intel Xeon).", "Together these used 77 vCPU-minutes."]}}